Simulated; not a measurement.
{"what": "The passage of one Bi atom through monolayer 1H-MoSe₂ with a vacancy of one Mo and three of its Se neighbours (cut from the upper face).", "series": ["Metals through monolayer 1H-MoSe₂ with a vacancy of one Mo and three of its Se neighbours (cut from the upper face) (the metal changes)", "Bi through openings in monolayer 1H-MoSe₂ (the opening changes)"], "method": "Plane-wave PAW DFT in our DFT code, with a smooth cutoff about 450 eV, Gaussian smearing of 0.01 eV, a dipole correction and a search for lower electronic states at each minimum and top. Structures, and every value that names no other method, are from r²SCAN+rVV10 on Γ alone, at its own lattice constant. The values of HSE06+rVV10, rev-vdW-DF2, RPBE are single points at those structures, and not their own minima or saddles. HSE06's rVV10 has our DFT code's own fitted damping. RPBE has no dispersion. Each value under energies includes the change that r²SCAN+rVV10 gave on a Γ-centred 3×3 k-mesh. The periodic cell is neutral, with one guest, and the sheet free-standing, with no substrate, metal film or field. Energies are static, with no zero-point or thermal terms, and with collinear spin and no spin–orbit coupling.", "search": "The learned potential PET-MAD-S 1.6 proposed the structures: it dropped the atom on up to ten spots of each face (or of one, where they're alike) and put it at 16 random places in the sheet, all within 2.5 Å of the defect's middle, and relaxed 5 ways through, of which 1 had its minima relaxed in DFT. The minima and tops given here were then relaxed in r²SCAN+rVV10, with every atom free and the cell fixed, the tops by a climbing elastic band. The atom was also dropped into the widest channel in r²SCAN+rVV10 itself. The path is the lowest over all those hops, which may be joined through copies by symmetry. Hops that looked far lower than the highest weren't climbed. No path was tried on which the atom stays behind in place of one of the sheet's, so a lower route may exist.", "lab_check": "The barriers are unchecked, as we found no measured one for a metal's passage through a known opening. Against related measurements, mostly on supported sheets or bulk crystals, r²SCAN+rVV10 missed two of our marks. Taking a top under the free atom's energy plus 0.3 eV as passable, it gave 4 of 5 reported outcomes (3 of them inferred with DFT's help), but not the only one that was blocked, Au at bilayer silica. For K on graphene it gave a binding 46% (0.46 eV) stronger, and a height just over 7% lower, than those on graphite, against marks of 25% and 7%. It met our marks on 6 bond lengths in graphene's holes (1.2% off on average; 4 are EXAFS fits of N-doped carbon powders) and on adatoms' sites and magnetism (5 of 6 right, but not Co's site).", "known_errors": "The search can miss a lower path or minimum. A second one, with other random starts and twice the effort, moved 5 of 58 random cases' barriers by over 0.1 eV: one down by 0.4 eV (53%), and four up by 8 to 14%. Another learned potential led DFT to a barrier over 0.1 eV lower in 2 of 27 (by 4 to 5%), and to such a deeper minimum in 1 of 28 (by 7% of its binding). Cells about twice as large moved 10 barriers by 0.05 eV on average (1.5% of their mean, but 45% of the smallest), and their binding energies by up to 7%, though the cases that depend most on the k-mesh weren't among them. In 4 cases VASP, on the same structures, differed by up to 0.02 eV in the barrier (at most 8%) and up to 0.13 eV in the binding energy (29% of that one).", "definitions": "A minimum counts if the guest has pulled none of the sheet's atoms from its place and lies within 3.3 Å of the defect's axis, or else only where no other was found. A landing is the lowest such one that an atom dropped from that side relaxed into, which can lie within the sheet, or at which the proposed paths stopped at over 2.2 Å from the middle on that side, if the way from there has the same top. A barrier is the path's top over that landing, so it leaves out the energy to get away again afterwards. The binding energy is the free atom's and the empty sheet's, less that of the deepest minimum that counts, which needn't lie on the path. A height is over the sheet's middle plane, as that lies about the atom. The solid metal is rhombohedral Bi.", "empty_sheet": {"cell": "Mo26Se51", "unstrained_lattice_constant_A": 3.304, "faces_are_alike": false, "widest_straight_channel_radius_to_the_nuclei_A": 1.8, "cell_moment_muB": {"r²SCAN+rVV10": 0.0, "HSE06+rVV10": 0.0, "rev-vdW-DF2": 0.0, "RPBE": 0.0}, "highest_filled_and_lowest_empty_level_from_the_upper_vacuum_eV": {"r²SCAN+rVV10": [-5.38, -4.5], "HSE06+rVV10": [-5.7, -4.41]}, "about": "This is the lowest form that was found from starts near the plain cut. One whose atoms have hopped to other sites could be lower.", "largest_move_as_the_opening_relaxed_A": 2.61, "rebuilt": "Its lowest form that was found, which is used here, has moved one Se from a height of -1.7 to 0.9 Å."}, "free_atom_moment_muB": {"r²SCAN+rVV10": 3.0, "HSE06+rVV10": 3.0, "rev-vdW-DF2": 3.0, "RPBE": 3.0}, "outcome": "In r²SCAN+rVV10 the opening holds the atom 2.2 eV more tightly than the perfect sheet does, so getting away costs more than passing.", "energies": {"barrier_from_above_eV": {"r²SCAN+rVV10": 1.35, "HSE06+rVV10": 1.22, "rev-vdW-DF2": 1.32, "RPBE": 1.24}, "barrier_from_below_eV": {"r²SCAN+rVV10": 1.28, "HSE06+rVV10": 1.14, "rev-vdW-DF2": 1.25, "RPBE": 1.19}, "binding_energy_eV": {"r²SCAN+rVV10": 2.54, "HSE06+rVV10": 3.03, "rev-vdW-DF2": 2.76, "RPBE": 1.75}, "top_over_the_free_atom_eV": {"r²SCAN+rVV10": -1.19, "HSE06+rVV10": -1.81, "rev-vdW-DF2": -1.44, "RPBE": -0.51}, "deepest_minimum_over_the_solid_metal_eV": {"r²SCAN+rVV10": 0.01}, "top_over_the_solid_metal_eV": {"r²SCAN+rVV10": 1.36}, "deepest_minimum_over_an_adatom_on_the_perfect_sheet_eV": {"r²SCAN+rVV10": -2.21, "HSE06+rVV10": -2.64, "rev-vdW-DF2": -2.37, "RPBE": -1.79}, "top_over_an_adatom_on_the_perfect_sheet_eV": {"r²SCAN+rVV10": -0.86, "HSE06+rVV10": -1.42, "rev-vdW-DF2": -1.05, "RPBE": -0.55}}, "agreement": {"barrier_from_above": "The 4 functionals span 0.13 eV (10% of r²SCAN+rVV10's value), and agree on the sign.", "binding_energy": "The 4 functionals span 1.28 eV (50% of r²SCAN+rVV10's value), and agree on the sign.", "top_over_the_free_atom": "The 4 functionals span 1.30 eV (109% of r²SCAN+rVV10's value), and agree on the sign."}, "rates": {"about": "log₁₀ of the passages a second of an atom at the upper landing, by Arrhenius's law with an assumed, and not calculated, attempt frequency of 10¹³ per second. It leaves out getting away on the far side, and the atom's leaving by easier ways.", "at_100_C": {"r²SCAN+rVV10": -5.2, "HSE06+rVV10": -3.5, "rev-vdW-DF2": -4.8, "RPBE": -3.7, "spread_in_decades": 1.8}, "at_400_C": {"r²SCAN+rVV10": 2.9, "HSE06+rVV10": 3.9, "rev-vdW-DF2": 3.1, "RPBE": 3.7, "spread_in_decades": 1.0}}, "landing_from_above": {"height_A": 1.82, "nearest_neighbours_A": {"Mo": [2.82, 2.87]}, "guest_hirshfeld_moment_muB": 0.05, "guest_bader_charge_e": 0.36, "largest_move_of_a_sheet_atom_A": 0.29, "cell_moment_muB": {"r²SCAN+rVV10": 1.0, "HSE06+rVV10": 1.0, "rev-vdW-DF2": 1.0, "RPBE": 1.0}, "highest_filled_and_lowest_empty_level_from_the_upper_vacuum_eV": {"r²SCAN+rVV10": [-5.17, -4.68], "HSE06+rVV10": [-5.44, -4.53]}}, "landing_from_below": {"height_A": -2.18, "nearest_neighbours_A": {"Mo": [2.83, 2.83]}, "guest_hirshfeld_moment_muB": 0.07, "guest_bader_charge_e": 0.46, "largest_move_of_a_sheet_atom_A": 0.3, "cell_moment_muB": {"r²SCAN+rVV10": 1.0, "HSE06+rVV10": 1.0, "rev-vdW-DF2": 1.0, "RPBE": 1.0}, "highest_filled_and_lowest_empty_level_from_the_upper_vacuum_eV": {"r²SCAN+rVV10": [-5.23, -4.8], "HSE06+rVV10": [-5.51, -4.65]}}, "top_of_the_path": {"height_A": -0.88, "nearest_neighbours_A": {"Se": [2.72, 2.83], "Mo": [2.75, 3.1, 3.12]}, "guest_hirshfeld_moment_muB": 0.07, "guest_bader_charge_e": 0.42, "largest_move_of_a_sheet_atom_A": 1.02, "cell_moment_muB": {"r²SCAN+rVV10": 1.0, "HSE06+rVV10": 1.0, "rev-vdW-DF2": 1.0, "RPBE": 1.0}, "highest_filled_and_lowest_empty_level_from_the_upper_vacuum_eV": {"r²SCAN+rVV10": [-5.27, -4.96], "HSE06+rVV10": [-5.53, -4.85]}, "energy_of_bending_the_sheet_alone_eV": 1.92}, "path": {"about": "From above to below, in r²SCAN+rVV10, without the finer mesh. Energies count from the landing from above, and the images' include the smearing's entropy.", "steps": [{"minimum_eV": 0.0, "height_A": 1.82, "nearest_neighbours_A": {"Mo": [2.82, 2.87]}}, {"hop": "climbed", "top_eV": 0.89, "images_height_A": [1.82, 1.5, 1.02, 0.6, 0.24, 0.25], "images_eV": [0.0, 0.28, 0.66, 0.89, 0.79, 0.77], "images_cell_moment_muB": [1.0, 1.0, 1.0, 1.0, 1.0, 1.0]}, {"minimum_eV": 0.77, "height_A": 0.25, "nearest_neighbours_A": {"Se": [2.68], "Mo": [2.99, 3.13, 3.17]}}, {"hop": "climbed", "top_eV": 1.37, "images_height_A": [0.25, -0.21, -0.88, -1.55, -1.89, -2.18], "images_eV": [0.77, 0.95, 1.37, 1.07, 0.42, 0.11], "images_cell_moment_muB": [1.0, 1.0, 1.0, 1.0, 1.0, 1.0]}, {"minimum_eV": 0.11, "height_A": -2.18, "nearest_neighbours_A": {"Mo": [2.83, 2.83]}}], "crosses_this_far_from_the_axis_A": 0.5}, "structures": {"about": "Cartesian positions in Å, from r²SCAN+rVV10, of the guest and of 24 of the sheet's atoms about its way.", "cell": [[14.866, 8.583, 0.0], [-14.866, 8.583, 0.0], [0.0, 0.0, 17.0]], "empty": ["Mo 3.38 0.04 -0.09", "Se 4.93 -0.96 1.61", "Se -3.30 1.85 1.64", "Se -3.29 1.95 -1.73", "Se 1.49 -0.78 -1.33", "Mo -1.69 2.83 -0.02", "Se 0.00 1.38 0.90", "Se -1.67 4.69 1.64", "Se -1.63 4.73 -1.67", "Mo 1.69 2.83 -0.02", "Se 3.30 1.85 1.64", "Se 3.29 1.95 -1.73", "Se 1.67 4.68 1.64", "Se 1.63 4.73 -1.67", "Mo -1.67 -2.89 -0.21", "Se 0.00 -3.60 1.54", "Se 0.00 -3.84 -1.81", "Mo 1.67 -2.88 -0.21", "Se -3.24 -3.75 1.56", "Se -3.32 -3.85 -1.78", "Se -4.93 -0.96 1.61", "Se -4.98 -0.91 -1.74", "Mo -3.38 0.04 -0.09", "Se -1.49 -0.77 -1.32"], "landing_from_above": ["Bi -1.53 -0.88 1.88", "Mo 3.38 0.04 -0.07", "Se 4.94 -0.96 1.62", "Se -3.35 1.94 1.62", "Se -3.29 1.97 -1.74", "Se 1.37 -0.75 -1.13", "Mo -1.72 2.91 -0.02", "Se -0.08 1.42 0.90", "Se -1.68 4.75 1.64", "Se -1.64 4.76 -1.71", "Mo 1.70 2.80 0.00", "Se 3.31 1.84 1.66", "Se 3.29 1.93 -1.71", "Se 1.66 4.68 1.64", "Se 1.64 4.69 -1.67", "Mo -1.60 -2.91 -0.09", "Se 0.08 -3.78 1.59", "Se 0.03 -3.83 -1.75", "Mo 1.71 -2.90 -0.12", "Se -3.25 -3.77 1.62", "Se -3.31 -3.80 -1.71", "Se -4.94 -0.93 1.64", "Se -5.00 -0.95 -1.72", "Mo -3.40 0.07 -0.08", "Se -1.65 -0.87 -1.54"], "landing_from_below": ["Bi 0.00 1.88 -2.07", "Mo 3.42 0.02 -0.12", "Se 4.93 -0.97 1.62", "Se -3.31 1.81 1.62", "Se -3.38 1.94 -1.74", "Se 1.52 -0.77 -1.36", "Mo -1.75 2.85 -0.07", "Se 0.00 1.56 1.14", "Se -1.65 4.72 1.62", "Se -1.66 4.76 -1.72", "Mo 1.75 2.85 -0.07", "Se 3.31 1.82 1.63", "Se 3.38 1.94 -1.74", "Se 1.65 4.71 1.62", "Se 1.66 4.76 -1.72", "Mo -1.66 -2.88 -0.22", "Se 0.00 -3.60 1.53", "Se 0.00 -3.85 -1.83", "Mo 1.65 -2.88 -0.22", "Se -3.23 -3.74 1.55", "Se -3.32 -3.85 -1.78", "Se -4.94 -0.97 1.62", "Se -5.03 -0.94 -1.75", "Mo -3.42 0.01 -0.12", "Se -1.53 -0.77 -1.38"], "top_of_the_path": ["Bi -0.35 0.75 -0.74", "Mo 3.45 -0.08 -0.12", "Se 4.95 -1.02 1.64", "Se -3.32 1.76 1.59", "Se -3.28 2.00 -1.73", "Se 1.75 -1.01 -1.64", "Mo -1.74 2.97 0.09", "Se 0.02 1.87 1.71", "Se -1.68 4.80 1.79", "Se -1.63 4.79 -1.60", "Mo 1.65 2.95 0.13", "Se 3.30 1.76 1.65", "Se 3.19 1.94 -1.63", "Se 1.68 4.80 1.77", "Se 1.59 4.75 -1.60", "Mo -1.78 -2.86 -0.40", "Se -0.04 -3.50 1.37", "Se 0.03 -3.84 -1.89", "Mo 1.82 -2.95 -0.27", "Se -3.25 -3.68 1.47", "Se -3.43 -3.94 -1.87", "Se -4.85 -0.98 1.52", "Se -5.04 -0.93 -1.83", "Mo -3.34 -0.05 -0.26", "Se -1.93 -1.13 -2.16"]}, "run_times": ["relaxation with r²SCAN+rVV10 in our DFT code (3 atoms): 7 s on 8 vCPUs (AMD EPYC).", "starting structures, relaxed by the learned potential PET-MAD-S 1.6 (77 atoms): 65 s on 4 vCPUs (AMD EPYC).", "r²SCAN+rVV10 relaxations in our DFT code, with searches for lower electronic states, 32 runs (77 to 78 atoms): 201 to 1,314 s each on 16 vCPUs (AMD EPYC, AMD EPYC 9755, Intel Xeon).", "a search for resting places and paths, by the learned potential PET-MAD-S 1.6 (78 atoms): 405 s on 8 vCPUs (AMD EPYC).", "r²SCAN+rVV10 climbing elastic band in our DFT code, with a search for lower electronic states at its top, 2 runs (78 atoms): 1,445 to 1,891 s each on 16 vCPUs (AMD EPYC).", "single points in our DFT code, with searches for lower electronic states, by r²SCAN+rVV10, rev-vdW-DF2, RPBE, 5 runs (1 to 78 atoms): 51 to 2,899 s each on 16 vCPUs (AMD EPYC, Intel Xeon).", "HSE06+rVV10 single point in our DFT code, started from r²SCAN+rVV10's, with searches for lower electronic states, 3 runs (78 atoms): 91 to 111 s each on one H100.", "single points in our DFT code, with searches for lower electronic states, by r²SCAN+rVV10 (77 atoms): 588 s on 16 vCPUs (Intel Xeon).", "HSE06+rVV10 single point in our DFT code, started from r²SCAN+rVV10's, with searches for lower electronic states, 2 runs (1 to 77 atoms): 17 to 182 s each on one H200.", "r²SCAN+rVV10 relaxation of the solid metal in our DFT code (2 atoms): 22 s on 8 vCPUs (AMD EPYC)."]}